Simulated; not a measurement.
{"material": "amorphous Ge₄₄Te₂₉Se₂₇", "family": "selector and phase-change alloys", "design": {"base": "Ge", "second": "Se", "second_percent": 27, "third": "Te", "third_percent": 29, "fourth": null, "fourth_percent": 0}, "nominal_atomic_percent": {"Ge": 44.0, "Se": 27.0, "Te": 29.0}, "method": "A learned potential (a NEP) cooled 6 melts of about 100 atoms (starting temperature 1200 K) at 0.7 K/ps, under 0.3 GPa, and another, PET-MAD, annealed them. r²SCAN+rVV10 then relaxed each glass's atoms and volume at 0 K. The melts were cooled under a load, which was chosen to bring six trial glasses near their measured densities. So fast a quench leaves more disorder than a real glass has, and the composition may really crystallise or unmix. The cells were relaxed in r²SCAN+rVV10 at one k-point, without spin, first by VASP and then more tightly by our DFT code, which moved a cell's atoms by up to 0.30 Å. The density, the neighbours, the spectrum and HSE06's levels are our DFT code's, of the cells as it left them. The moduli, the formation energy and any dielectric constant are VASP's, of the cells as VASP had left them. A cell counts as relaxed if no force is over 0.15 eV/Å. A learned potential proposes how the ions follow a strain or a field, and directions in which it slides are pinned. That can leave one cell's modulus a fifth too high. The moduli are Voigt's averages, an upper bound. Neighbours are counted within 0.4 Å of the sum of their covalent radii but not across four-membered rings, and their means are over the atoms. The mean bond length averages each kind of bond's median. The formation energy is from the elements' crystals and molecules, whose runs had their own cutoff and k-meshes, with no correction. The electrons' responses are plain r²SCAN's. The spectrum is our DFT code's, of independent electrons on a 2×2×2 mesh, with the empty bands raised by HSE06's shift. Tauc's line is fitted where α is 100,000 to 400,000 per cm. The index is at 1550 nm, from that spectrum alone. The index leaves out the defects' absorption, below the Tauc gap or under 0.25 eV in r²SCAN. A nearly gapless cell's index can be a fifth from the others'. In plain r²SCAN the mean gap of the cells is 0.43 eV at Γ, but 0.25 eV on the spectrum's mesh, so a gap at Γ can overstate a cell's band gap.", "check_against_measurements": {"summary": "Against measurements on chalcogenide films and glasses, this method's mean error, and its root-mean-square error in a change, were: density 3% low and 4% (32 cases, and 1 with no value); Young's modulus 14% low and 20% (32 cases); index 7% high and 11% (18 cases); dielectric constant κ 4% high and 24% (8 cases, and 2 with no value); Tauc gap 22% low and 29% (27 cases). Over amorphous materials of all sorts, they were 1% high and 2% for 50 bond lengths, and 1% high and 13% for 53 coordination numbers. Between like materials the Tauc gap did no better than predicting no change. There were too few cases to judge dielectric constant κ. No formation energy or thermal conductivity was compared. The check didn't have our DFT code's relaxation, spectra and levels, so the errors with those are untested.", "properties": {"density": {"bar": "met", "least_change_taken_as_resolved": "10%"}, "Young's modulus": {"bar": "missed, with an error in a change of 20%, against a bar of 13% and 44% for predicting no change", "least_change_taken_as_resolved": "22%"}, "refractive index": {"bar": "missed, with an error in a change of 11%, against a bar of 3.5% and 22% for predicting no change", "least_change_taken_as_resolved": "13%"}, "mean bond length": {"bar": "missed, with an error in a change of 2.7% among films, against a bar of 2% and 22% for predicting no change", "least_change_taken_as_resolved": "4%"}, "mean coordination number": {"bar": "missed, with an error in a change of 13% (15% among films), against a bar of 10% and 69% for predicting no change", "least_change_taken_as_resolved": "17%"}}, "failed": {"Tauc gap, between like materials": "an error in a change of 29%, against a bar of 9% and 24% for predicting no change"}}, "density_g_per_cm3": {"mean": 5.126, "standard_error": 0.02, "cells": 6}, "youngs_modulus_gpa": null, "refractive_index": {"mean": 4.083, "standard_error": 0.057, "cells": 6}, "static_dielectric_constant": {"mean": 26.058, "standard_error": 3.095, "cells": 2}, "tauc_gap_ev": {"mean": 0.552, "standard_error": 0.041, "cells": 6}, "mean_coordination": {"mean": 2.883, "standard_error": 0.013, "cells": 6}, "mean_bond_length_angstrom": {"mean": 2.592, "standard_error": 0.01, "cells": 6}, "formation_energy_ev_per_atom": {"mean": -0.043, "standard_error": 0.003, "cells": 6}, "reuss_lower_bound_on_youngs_modulus_gpa": null, "neighbours": {"Ge": {"Ge": {"number": 0.515, "median_distance_angstrom": 2.579}, "Se": {"number": 1.405, "median_distance_angstrom": 2.455}, "Te": {"number": 1.598, "median_distance_angstrom": 2.712}}, "Se": {"Ge": {"number": 2.29, "median_distance_angstrom": 2.455}}, "Te": {"Ge": {"number": 2.425, "median_distance_angstrom": 2.712}, "Te": {"number": 0.034, "median_distance_angstrom": 2.876}}}, "spectrum": {"note": "Near and below the gap it includes the defect states that so fast a quench leaves. There one cell's transition can dominate, and so coarse a mesh can exaggerate it. Points that those lowest transitions dominate are left out.", "photon_energy_ev": [0.1, 1.1, 1.6, 2.1, 2.6, 3.1, 3.6], "epsilon_2": [0.0, 5.623, 8.316, 10.057, 11.464, 12.683, 13.283]}, "each_cells_hse06_gap_between_levels_at_gamma_ev": [0.749, 0.739, 0.803, 0.69, 0.663, 0.462], "hse06_shift_of_the_spectrum_ev": 0.313, "each_cells_refractive_index": [3.894, 4.026, 4.294, 4.061, 4.177, 4.053], "notes_on_the_results": {"why_null": "Values of youngs_modulus_gpa and reuss_lower_bound_on_youngs_modulus_gpa that aren't known to be sound are left out.", "remarks": ["Cell 2 gave no response to a field. As VASP had left it, its gap in r²SCAN is under 0.25 eV on the spectrum's finer mesh, which is too narrow for a finite field, and its response is left out.", "Cell 4 gave no response to a field. As VASP had left it, its gap in r²SCAN is under 0.25 eV on the spectrum's finer mesh, which is too narrow for a finite field, and its response is left out.", "HSE06's highest filled and lowest empty levels at Γ may be a defect's.", "HSE06's shift is how much further apart it puts the six levels on each side of the gap, on average, than r²SCAN does.", "Tauc's line is fitted to the cells' mean r²SCAN spectrum of independent electrons, raised by HSE06's shift, where α is 100,000 to 400,000 cm⁻¹.", "The cells that have a spectrum have a mean density of 5.126 g/cm³.", "These cells' mean spectrum absorbs at the index's wavelength (α is about 30,000 cm⁻¹), so that figure is the real part."]}, "run_times": ["melt and quench on a learned NEP in LAMMPS, and an anneal on PET-MAD-S 1.6, 6 runs (100 atoms): 809 to 1,395 s each on 4 vCPUs (AMD EPYC).", "r²SCAN+rVV10 relaxation in our DFT code, 6 runs (100 atoms): 50 to 154 s each on 8 vCPUs (AMD EPYC, Intel Xeon).", "r²SCAN optical spectrum and HSE06 levels in our DFT code, 6 runs (100 atoms): 110 to 319 s each on 16 vCPUs (AMD EPYC, Intel Xeon)."]}